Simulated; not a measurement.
{"formula": "La2CuIrO6", "space_group": "C2/m", "property": "electric field gradients and quadrupole couplings", "method": {"name": "r²SCAN+U (U = 3 eV on Cu)", "program": "dft", "known_error": "These runs use the DFT code's usual PAW data, as the ground state did."}, "notes": ["The gradients are for atoms at rest. Vzz is the tensor's principal value of largest size. A coupling is the size of eQVzz/h, for the isotope's tabulated quadrupole moment Q (Stone, IAEA, INDC(NDS)-0833, 2021). A site's number counts its element's sites in the structure's order.", "Spin–orbit coupling is left out, which can move the gradients at and beside Ir. In our tests it moved some heavy elements' by next to nothing, and Bi's in Bi₂Se₃ by over half.", "The gradients are those of the magnetic state, whose order, uneven filling of the orbitals or slight distortion can give a site a gradient or an asymmetry that the structure's symmetry forbids. Where it makes a site's atoms differ, the largest is given. An NQR line leaves out the hyperfine field of that order, which would split it.", "The gradient at Ir depends on how its open d shell is filled, which spin–orbit coupling, left out here, can change. In our tests on four salts of Fe with nearly degenerate d orbitals, the splittings were mostly 1.6 to 3 times too large.", "The remaining notes are on the crystal's structure and ground state.", "The magnetic orders were compared without spin–orbit coupling, which is strong on Ir, and can change which is lowest.", "r²SCAN+U can choose the wrong magnetic order, or give one to a crystal that really has none.", "Where Cu is beyond divalent, the gap and the moments can be false: r²SCAN with a U gave both to LaCuO₃, whose films are paramagnetic metals (Wang et al., arXiv:2504.07369, 2025)."], "caution": "The crystal's structure or ground state is in some doubt; see the notes after the results.", "values": {"sites": {"La": {"Vzz_1e21_V_per_m2": 13.2, "asymmetry": 0.77, "isotope": "139La", "quadrupole_coupling_size_MHz": 65.9, "highest_NQR_line_MHz": 13.2}, "Cu": {"Vzz_1e21_V_per_m2": -15.8, "asymmetry": 0.07, "isotope": "63Cu", "quadrupole_coupling_size_MHz": 83.8, "highest_NQR_line_MHz": 41.9}, "Ir": {"Vzz_1e21_V_per_m2": -28.1, "asymmetry": 0.12, "Vzz_axis": "towards a neighbouring O", "isotope": "191Ir", "quadrupole_coupling_size_MHz": 554, "highest_NQR_line_MHz": 277}, "O1": {"Vzz_1e21_V_per_m2": 9.52, "asymmetry": 0.23, "isotope": "17O", "quadrupole_coupling_size_MHz": 5.89, "highest_NQR_line_MHz": 1.75}, "O2": {"Vzz_1e21_V_per_m2": 8.27, "asymmetry": 0.2, "isotope": "17O", "quadrupole_coupling_size_MHz": 5.12, "highest_NQR_line_MHz": 1.52}}}, "structure": {"cell": {"a": 10.276, "b": 5.381, "c": 5.472, "beta": 123.3}, "sites": [["La", "4i", 0.2537, 0, 0.7418], ["Cu", "2a", 0, 0, 0], ["Ir", "2d", 0, 0.5, 0.5], ["O", "4i", 0.2654, 0, 0.1793], ["O", "8j", 0.0581, 0.2485, 0.3107]], "relaxed_in": "r²SCAN+U (U = 3 eV on Cu)", "starting_structure": "a calculated one from the Alexandria database"}, "ground_state": {"method": "r²SCAN+U", "program": "dft", "energy_above_hull_meV_per_atom": 35, "magnetic_order": "antiferromagnetic", "kind_of_order_is_decided_in_this_method": false}, "notes_on_the_results": {"notes": ["By Löwdin's projections in the DFT code, Ir's d orbitals hold 7.01 electrons, and dxy + dx²−y² − (dxz + dyz)/2 − dz² is −0.54, with z along the axis of Vzz. These counts move charge from anions to cations, so they compare only between sites with like neighbours, and to about 0.03 electron. A positive imbalance makes Vzz more positive, but uneven p orbitals, which aren't counted, often outweigh it.", "The gradient at Ir is less sure than the known error says.", "The remaining notes are on the crystal's structure and ground state.", "Another structure of this formula, one built by analogy with a form of La₂CuSnO₆, in space group P2_1/m, lies 17 meV per atom below the crystal.", "The magnetic order is undecided, since the lowest states are too close to rank with confidence.", "The gap depends on the order: in r²SCAN+U and on the same k-points, another state, with a net moment of 2.0 μB per formula unit, has a gap that is 0.17 eV narrower.", "The electrons with a U may settle in several states, and this is the lowest that a search found in this cell.", "The crystal has moments on Ir, which has no U, and in our tests on such compounds the gap in r²SCAN+U was typically a third of HSE06's.", "We don't give the band gap with spin–orbit coupling, which is in doubt."]}, "run_times": {"this_property": ["r²SCAN+U single point with electric field gradients (20 atoms, 150 k-points, spin-polarised): 93 s on 4 vCPUs (Intel Xeon).", "r²SCAN+U single point (20 atoms, 150 k-points, spin-polarised): 33 s on 16 vCPUs (Intel Xeon).", "Together these used 15 vCPU-minutes."]}}